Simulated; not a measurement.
{"formula": "LaMgSi2", "space_group": "I4_1/amd", "property": "surface energy and work function", "of": {"face": "(1 0 1)", "termination": "La, with Mg at 0.33 Å, La at 0.66 Å and Si at 0.93 Å beneath it as cut"}, "method": {"name": "r²SCAN on a slab", "program": "dft", "known_error": "In our r²SCAN tests, work functions were 0.2 eV too low on average and up to 0.7 (37 faces of 16 crystals), and five elements' mean surface energies within 21% of measurement; compounds' are untested."}, "notes": ["The surface stress is rough: in our test on one face of a metal, it went from 0.8 to 1.9 N/m with the mesh and the thickness.", "The slab is bare and stoichiometric. A learned potential (PET-OMat) chose its cut and starting positions, from which r²SCAN relaxed it. A reconstruction may have been missed, and no other thickness was tried."], "structure": {"origin_choice": 2, "cell": {"a": 4.331, "c": 36.938}, "sites": [["La", "8e", 0, 0.25, 0.2982], ["Mg", "8e", 0, 0.25, 0.125], ["Si", "8e", 0, 0.25, 0.7641], ["Si", "8e", 0, 0.25, 0.8271]], "relaxed_in": "r²SCAN", "starting_structure": "a calculated one from the Materials Project", "slab": {"atoms": 48, "thickness_A": 12.9, "surface_cell": {"a": 4.33, "b": 18.72, "gamma": 96.6}}}, "values": {"surface_energy_J_per_m2": 1.25, "work_function_eV": 3.3, "tensile_surface_stress_averaged_over_directions_N_per_m": 0.8, "outer_atoms_move_out_from_slab_middle_A": {"La": -0.23}}, "ground_state": {"method": "r²SCAN", "program": "dft", "energy_above_hull_meV_per_atom": 0, "magnetic_order": "none"}, "notes_on_the_results": {"notes": ["The cut breaks 22.3 La–Si (3.16 to 3.31 Å), 5.0 La–Mg (3.57 Å), 5.0 Mg–Mg (3.06 Å), 5.0 Mg–Si (2.80 Å) and 1.2 Si–Si (2.40 Å) bonds per nm², for the two new faces together."]}, "run_times": {"this_property": ["The learned potential PET-OMat, first guess at the structure, which DFT may not use (16 atoms): 8 s on 4 vCPUs (AMD EPYC).", "The learned potential PET-OMat, screening and relaxations of candidate slabs, 3 runs (at most 112 atoms): from 51 s (1 face) to 8.0 min (13 faces) on 16 vCPUs (AMD EPYC), summing to 11 min.", "r²SCAN relaxation in a fixed cell, 3 runs (cell with vacuum, 5 steps): from 19 s (16 atoms, 81 k-points) to 2.1 min (64 atoms, 12 k-points) on 16 vCPUs (AMD EPYC), summing to 3.4 min.", "r²SCAN single point, 6 runs: from 18 s (16 atoms, 169 k-points, cell with vacuum) to 69 s (48 atoms, 39 k-points, cell with vacuum) on 16 vCPUs (AMD EPYC), summing to 4.5 min.", "Together these used 5.1 vCPU-hours.", "These runs were for 3 cuts of its faces together."]}}